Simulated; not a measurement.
{"series": "Adatoms on Cu(111) with Al in a quarter of its top layer", "what_changes": "the adatom", "about": "These values are gathered from the members' own records, and the series may have further members that aren't given here. A pair of members is compared in the methods that have both. The methods disagree on it if two put it in opposite orders, each by more than any stated margin, and it's otherwise too close to tell if one is within that margin. Signs are counted likewise. A percentage is null where the mean size is within the margin. Agreement between methods doesn't show that they're right.", "quantities": [{"quantity": "barrier for hopping, in the easiest direction, in eV", "methods_and_checks": ["Plane-wave PAW in the DFT code. Sites and paths were searched on a learned potential that was corrected to each member's first method, and were converged in every semilocal one, while any hybrid's values are single points. A barrier for hopping is the highest saddle on the lowest route that was found from the adatom's lowest site to a copy of it, less that site's energy. On flat faces, mostly of metals, r²SCAN+rVV10's barriers have a median error of 26% against 87 measurements, which misses our mark of 20%. No strained, capped, alloyed or partly covered metal was among them."], "members": [{"member": "Co", "r²SCAN+rVV10": 0.272, "PBEsol": 0.11, "RPBE": 0.073}, {"member": "Cu", "r²SCAN+rVV10": 0.192, "PBEsol": 0.193, "RPBE": 0.082}, {"member": "Mo", "r²SCAN+rVV10": 0.174, "PBEsol": 0.204, "RPBE": 0.052}, {"member": "Ru", "note": "Its own record lists a doubt.", "r²SCAN+rVV10": 0.109, "PBEsol": 0.15, "RPBE": 0.278}, {"member": "W", "note": "Its own record lists a doubt.", "r²SCAN+rVV10": 0.225, "PBEsol": 0.292, "RPBE": 0.115}], "agreement": {"margin": 0.02, "all methods": {"on_each_member's_sign": {"agree": 5, "disagree": 0}, "on_each_pair's_order": {"agree": 2, "disagree": 7, "too_close_to_tell": 1}}, "PBEsol against r²SCAN+rVV10": {"on_each_member's_sign": {"agree": 5, "disagree": 0}, "on_each_pair's_order": {"agree": 5, "disagree": 4, "too_close_to_tell": 1}, "mean_difference": -0.0046, "mean_absolute_difference_as_percent_of_the_mean_size": 31.0, "mean_absolute_difference_in_changes_between_members_as_percent_of_their_mean_size": 132.1}, "RPBE against r²SCAN+rVV10": {"on_each_member's_sign": {"agree": 5, "disagree": 0}, "on_each_pair's_order": {"agree": 3, "disagree": 5, "too_close_to_tell": 2}, "mean_difference": -0.0744, "mean_absolute_difference_as_percent_of_the_mean_size": 73.0, "mean_absolute_difference_in_changes_between_members_as_percent_of_their_mean_size": 198.4}}}, {"quantity": "adsorption energy, in eV", "methods_and_checks": ["Plane-wave PAW in the DFT code. Sites and paths were searched on a learned potential that was corrected to each member's first method, and were converged in every semilocal one, while any hybrid's values are single points. An adsorption energy is from the clean slab and the free atom, and is negative where the atom binds. Against 26 measured adsorption energies of metal atoms, nearly all on metals, r²SCAN+rVV10's median error is 26% (0.53 eV; always guessing the measured median gives 15%), and it binds too strongly in 21. That misses our mark of 10%."], "members": [{"member": "Co", "r²SCAN+rVV10": -3.231, "PBEsol": -3.506, "RPBE": -2.49}, {"member": "Cu", "r²SCAN+rVV10": -3.188, "PBEsol": -3.153, "RPBE": -2.342}, {"member": "Mo", "r²SCAN+rVV10": -2.625, "PBEsol": -3.083, "RPBE": -2.121}, {"member": "Ru", "note": "Its own record lists a doubt.", "r²SCAN+rVV10": -3.749, "PBEsol": -4.491, "RPBE": -3.267}, {"member": "W", "note": "Its own record lists a doubt.", "r²SCAN+rVV10": -3.38, "PBEsol": -3.994, "RPBE": -2.873}], "agreement": {"margin": 0.02, "all methods": {"on_each_member's_sign": {"agree": 5, "disagree": 0}, "on_each_pair's_order": {"agree": 10, "disagree": 0}}, "PBEsol against r²SCAN+rVV10": {"on_each_member's_sign": {"agree": 5, "disagree": 0}, "on_each_pair's_order": {"agree": 10, "disagree": 0}, "mean_difference": -0.411, "mean_absolute_difference_as_percent_of_the_mean_size": 13.1, "mean_absolute_difference_in_changes_between_members_as_percent_of_their_mean_size": 77.6}, "RPBE against r²SCAN+rVV10": {"on_each_member's_sign": {"agree": 5, "disagree": 0}, "on_each_pair's_order": {"agree": 10, "disagree": 0}, "mean_difference": 0.616, "mean_absolute_difference_as_percent_of_the_mean_size": 19.0, "mean_absolute_difference_in_changes_between_members_as_percent_of_their_mean_size": 39.5}}}]}